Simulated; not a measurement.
{"formula": "Tl2MnSb2S6", "space_group": "C2/m", "property": "relaxed structure and formation energy", "method": {"name": "r²SCAN+rVV10", "program": "our DFT code"}, "notes": ["A learned potential took the relaxation's first steps, and DFT finished it. No distortion of lower symmetry was looked for, except any that an order of spins or orbitals brings, so the crystal may be unstable against one.", "The values with spin–orbit coupling rest on a further run, with no atom moved and the spins started along c. All the others leave it out. In our tests on six compounds, our DFT code and VASP differed by 0.01 eV per atom on average in the coupling's effect on the formation energy.", "The hull is built from a list of measured and predicted phases of these elements, in the same method. Most of those were relaxed by a learned potential and then loosely by DFT, which in a few left the potential's cell as it was.", "In our tests the cohesive energies of 22 transition metals missed by 0.4 eV per atom on average, and a compound carries its elements' errors in proportion.", "Without spin–orbit coupling, which lowers free atoms of Tl, Pb, Bi and Po, the cohesive energy is too high.", "The states at the Fermi level are averaged over about 0.1 eV.", "A label such as S1 counts that element's sites, in the structure's order.", "Our list of phases has no other structure of this formula, so none was compared.", "Without a U, r²SCAN+rVV10 can turn an insulating sulfide or selenide with moments into a metal, as r²SCAN did GaV₄S₈ in our tests, though most such metals had no gap in HSE06 either.", "r²SCAN+rVV10 can give a metal moments that are too large, or that the real one lacks, and can choose the wrong order."], "structure": {"cell": {"a": 6.568, "b": 11.21, "c": 7.691, "beta": 107.53}, "sites": [["Tl", "4g", 0, 0.1748, 0], ["Mn", "2c", 0, 0, 0.5], ["Sb", "4h", 0, 0.3341, 0.5], ["S", "4i", 0.2514, 0, 0.2948], ["S", "8j", 0.2231, 0.1535, 0.6934]], "relaxed_in": "r²SCAN+rVV10", "before_relaxation": {"source": "a calculated one from the Alexandria database", "space_group": "C2/m", "cell": {"a": 6.671, "b": 11.375, "c": 7.808, "beta": 107.77}, "sites": [["Tl", "4g", 0, 0.1755, 0], ["Mn", "2c", 0, 0, 0.5], ["Sb", "4h", 0, 0.331, 0.5], ["S", "4i", 0.219, 0, 0.3085], ["S", "8j", 0.2145, 0.1474, 0.6879]]}}, "values": {"formation_energy_eV_per_atom": -0.445, "energy_above_hull_meV_per_atom": 78, "cohesive_energy_eV_per_atom": 3.37, "band_gap_eV": 0.0, "states_at_fermi_level_per_eV_per_atom": 0.4, "unenhanced_sommerfeld_coefficient_mJ_per_K2_per_mol_of_atoms": 0.95, "density_g_per_cm3": 5.53, "volume_Å3_per_atom": 24.54, "magnetic_order": "ferromagnetic", "kind_of_order_is_decided_in_this_method": true, "net_moment_μB_per_formula_unit": 3.18, "formation_energy_with_spin_orbit_eV_per_atom": -0.415, "band_gap_with_spin_orbit_eV": 0.0, "states_at_fermi_level_with_spin_orbit_per_eV_per_atom": 0.4, "dimensions_of_bonding": 3, "is_polar": false, "nearest_neighbours_Å": {"Mn–S": 2.45, "Sb–S": 2.66, "Tl–S": 3.07}, "neighbours": {"Tl": "6 S (2 at 3.07, 2 at 3.14 and 2 at 3.16 Å) and 2 Tl at 3.69 Å", "Mn": "6 S (4 at 2.45 and 2 at 2.61 Å) [MnS₆ octahedron]", "Sb": "6 S (2 at 2.66, 2 at 2.67 and 2 at 2.68 Å) [SbS₆ octahedron, angles 82 to 95°]", "S1": "1 Mn at 2.61 Å, 2 Sb at 2.66 Å and 2 Tl at 3.07 Å", "S2": "1 Mn at 2.45 Å, 2 Sb at 2.67 and 2.68 Å and 2 Tl at 3.14 and 3.16 Å"}, "shortest_distances_of_other_pairs_Å": {"Sb–Sb": 3.72, "Mn–Sb": 3.74}, "lowest_mixture_of_other_formulas": [{"formula": "TlSbS2", "space_group": "P-1", "share_of_atoms": 0.727, "formation_energy_eV_per_atom": -0.419}, {"formula": "MnS2", "space_group": "P-3m1", "share_of_atoms": 0.273, "formation_energy_eV_per_atom": -0.8, "structure_is_by_analogy": true}], "energy_above_that_mixture_meV_per_atom": 78}, "notes_on_the_results": {"notes": ["Through its 6 S, Tl shares edges with 3 Tl, 2 Mn and 4 Sb, and corners with 2 Mn and 4 Sb. Through its 6 S, Mn shares edges with 4 Tl and 6 Sb, and corners with 4 Tl. Through its 6 S, Sb shares edges with 4 Tl, 3 Mn and 3 Sb, and corners with 4 Tl.", "The formation energy is relative to hcp Tl, antiferromagnetic δ-Mn (lower in r²SCAN+rVV10 than its usual form), rhombohedral Sb and orthorhombic S₈."], "on_the_method": {"known_error": "On compounds with a large volume per atom in our tests, it missed measured formation enthalpies by 0.06 eV per atom and volumes by 1.7% on average. Its competing phases and elements may have used any of our builds. Put on one zero, their energies agreed within 0.13 meV per atom in nine of ten, but about one magnetic run in fifty ended in another state."}}, "run_times": {"relaxation_and_ground_state": ["The learned potential PET-OMat, first guess at the structure, which DFT may not use (11 atoms): 12 s on 4 vCPUs (AMD EPYC).", "Our DFT code, r²SCAN+rVV10 single point (11 atoms, 32 k-points, spin-polarised): 17 s on 4 vCPUs (Intel Xeon).", "Our DFT code, r²SCAN+rVV10 single point, 12 runs (spin-polarised, light settings): from 10 s (11 atoms, 135 k-points) to 37 s (44 atoms, 48 k-points) on 16 vCPUs (Intel Xeon), summing to 4.4 min.", "Our DFT code, r²SCAN+rVV10 relaxation, 6 runs (spin-polarised): from 46 s (11 atoms, 360 k-points, 3 steps) to 2.3 min (44 atoms, 48 k-points, 8 steps) on 16 vCPUs (Intel Xeon), summing to 9.5 min.", "Our DFT code, r²SCAN+rVV10 single point with band energies, 2 runs (11 atoms, 360 k-points, spin-polarised): 43 s (bands at 227 k-points) and 44 s (bands at 14 k-points) on 16 vCPUs (Intel Xeon).", "Our DFT code, r²SCAN+rVV10 single point with density of states (11 atoms, 84 k-points, 672-point k-mesh for the density of states, spin-polarised): 37 s on 16 vCPUs (Intel Xeon).", "Our DFT code, r²SCAN+rVV10+SOC single point with density of states (11 atoms, 84 k-points, 672-point k-mesh for the density of states): 99 s on 16 vCPUs (Intel Xeon).", "Together these used 4.7 vCPU-hours."]}}